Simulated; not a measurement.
{"formula": "ZrFeAl", "space_group": "Imma", "property": "electric field gradients and quadrupole couplings", "method": {"name": "r²SCAN", "program": "dft", "known_error": "In our tests on 74 crystals, none a known magnet or with a U, 83 quadrupole couplings lay typically 10% from the measured ones, but small ones can be far off, and in four salts with nearly degenerate d orbitals Fe's Mössbauer splittings were mostly 1.6 to 3 times too large."}, "notes": ["The gradients are for atoms at rest. Vzz is the tensor's principal value of largest size. A coupling is the size of eQVzz/h, for the isotope's tabulated quadrupole moment Q (Stone, IAEA, INDC(NDS)-0833, 2021).", "The gradients are those of the magnetic state, whose order, uneven filling of the orbitals or slight distortion can give a site a gradient or an asymmetry that the structure's symmetry forbids. Where it makes a site's atoms differ, the largest is given. An NQR line leaves out the hyperfine field of that order, which would split it.", "The remaining notes are on the crystal's structure and ground state.", "r²SCAN puts the magnetic metals Cr, Fe and Co too low in energy beside many of their compounds, so one that has been made can seem unstable, most of all where that element is among its competing phases.", "r²SCAN can give a metal moments that are too large, or that the real one lacks, and can choose the wrong order."], "caution": "Some of these results are doubtful; see the notes after them.", "values": {"sites": {"Zr": {"Vzz_1e21_V_per_m2": 1.63, "asymmetry": 0.98, "isotope": "91Zr", "quadrupole_coupling_size_MHz": 6.95, "highest_NQR_line_MHz": 1.84}, "Fe": {"Vzz_1e21_V_per_m2": -2.19, "asymmetry": 0.11}, "Al": {"Vzz_1e21_V_per_m2": 1.37, "asymmetry": 0.65, "Vzz_axis": "at 77° to its shortest bond (to Fe)", "isotope": "27Al", "quadrupole_coupling_size_MHz": 4.86, "highest_NQR_line_MHz": 1.36}}}, "structure": {"cell": {"a": 5.134, "b": 5.242, "c": 7.215}, "sites": [["Zr", "4e", 0, 0.25, 0.6203], ["Fe", "4c", 0.25, 0.25, 0.25], ["Al", "4a", 0, 0, 0]], "relaxed_in": "r²SCAN", "starting_structure": "a calculated one from the Alexandria database"}, "ground_state": {"method": "r²SCAN", "program": "dft", "energy_above_hull_meV_per_atom": 6, "magnetic_order": "ferrimagnetic"}, "notes_on_the_results": {"notes": ["By Löwdin's projections, Al's p orbital along the axis of Vzz holds 0.78 electrons, and the two across it 0.95 each on average. These counts move charge from anions to cations, so they compare only between sites with like neighbours, and to about 0.03 electron. In our tests an imbalance of under 0.2 electron followed the gradient poorly.", "At Zr and Fe, a coarser mesh of k-points may change the gradient by up to a quarter, or by 0.04 × 10²¹ V/m² where it is small.", "Where the asymmetry is near 1, Vzz's sign and axis say little."]}, "run_times": {"this_property": ["r²SCAN single point with electric field gradients, 2 runs (6 atoms, spin-polarised): 30 s (1,944 k-points) and 67 s (16×16×16 k-mesh) on 16 vCPUs (AMD EPYC).", "r²SCAN single point (6 atoms, 1,024 k-points, spin-polarised): 23 s on 16 vCPUs (AMD EPYC).", "Together these used 32 vCPU-minutes."]}}